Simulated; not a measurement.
{"formula": "SnHPO3", "space_group": "Cc", "property": "Pockels effect", "method": {"name": "r²SCAN perturbation theory for χ⁽²⁾, the Raman tensors and the Born charges, and r²SCAN+rVV10 finite displacements for the vibrations at Γ, in a clamped cell at 0 K and at low optical frequency", "program": "The DFT code, with our own scripts for combining those by Veithen, Gonze and Ghosez's formula", "known_error": "In our tests on ten bulk crystals with gaps over 1.5 eV in r²SCAN, a main entry was typically 16% from the measured one and 0.6 to 1.3 times it, but three or four times off against films of AlN and GaN, and other entries were rougher."}, "notes": ["r is in Voigt's notation, with x along a, y along b and z normal to both. Symmetry gives the entries that aren't listed, and all change sign in the inverted crystal.", "Each largest value is over all polarisations of the light and directions of the field. The field's sense, which isn't given, is the one that makes r positive, and its parts' signs follow that.", "A field E changes the refractive index n by −n³rE/2.", "The electrons' and the ions' parts are given for the six largest entries only.", "Where a cation has a lone pair, as Pb, Bi and Sn can, r²SCAN can greatly overstate the polar distortion, as it did in PbTiO₃ and Sn₂P₂S₆.", "The values leave out spin–orbit coupling.", "The remaining notes are on the crystal's structure and ground state.", "The gap in r²SCAN+rVV10 is typically 20 to 30% too narrow, by our tests."], "structure": {"cell": {"a": 7.053, "b": 12.112, "c": 4.649, "beta": 122.48}, "sites": [["Sn", "4a", 0, 0.1333, 0], ["H", "4a", 0.055, 0.44, 0.5662], ["P", "4a", 0.3983, 0.1381, 0.8413], ["O", "4a", 0.0363, 0.2803, 0.2772], ["O", "4a", 0.2231, 0.0745, 0.5239], ["O", "4a", 0.2953, 0.1937, 0.0248]], "relaxed_in": "r²SCAN+rVV10", "starting_structure": "a measured one from the Crystallography Open Database"}, "values": {"largest_r_pm_per_V": 6.81, "largest_n3r_pm_per_V": 41.9, "largest_n3r_over_the_permittivity_along_the_field_pm_per_V": 4.36, "of_the_largest_r": {"light_polarised": "at θ = 42° from z and φ = 0° from x", "field": "at θ = 41° from z and φ = 0° from x", "electrons_part_pm_per_V": 0.55, "ions_part_pm_per_V": 6.27, "clamped_permittivity_along_the_field": 9.66, "vibrations_that_give_most": [{"frequency_cm-1": 76, "part_pm_per_V": 2.55, "kinetic_energy": "72% on Sn and 23% on O"}, {"frequency_cm-1": 242, "part_pm_per_V": 1.64, "kinetic_energy": "53% on O, 32% on Sn and 14% on P"}, {"frequency_cm-1": 181, "part_pm_per_V": 0.82, "kinetic_energy": "70% on O and 19% on Sn"}]}, "r_pm_per_V": {"r53": 3.0, "r33": 2.55, "r51": 2.32, "r31": 2.31, "r11": 1.91, "r13": 1.74, "r23": -1.66, "r21": -1.07, "r62": 0.45, "r42": 0.43}, "electrons_parts_pm_per_V": {"r53": 0.53, "r33": -0.55, "r51": 0.36, "r31": 0.57, "r11": -0.66, "r13": 0.39}, "ions_parts_pm_per_V": {"r53": 2.47, "r33": 3.1, "r51": 1.96, "r31": 1.74, "r11": 2.57, "r13": 1.35}, "refractive_indices_for_light_polarised": {"at θ = 32° from z and φ = 0° from x": 1.831, "along b": 1.882, "at θ = 58° from z and φ = 180° from x": 1.892}}, "ground_state": {"method": "r²SCAN+rVV10", "program": "dft", "energy_above_hull_meV_per_atom": 6, "magnetic_order": "none"}, "notes_on_the_results": {"notes": ["The electrons' response keeps r²SCAN's own gap, which is about 3.9 eV on its k-mesh, though a mesh can miss the band edges. The cell is clamped, as above its acoustic resonances, so the part that a piezoelectric strain adds is left out.", "The product n³r is largest for about the same light and field as r.", "The ratio of n³r to the clamped permittivity along the field is largest for about the same light and field as r."]}, "run_times": {"this_property": ["r²SCAN DFPT Raman tensors and χ⁽²⁾ with their ground state (12 atoms, 36 k-points, 80-point k-mesh for the density and further k-points of its own for the field's response): 37 s on 16 vCPUs (AMD EPYC).", "r²SCAN+rVV10 finite-difference Γ-point phonons with their ground state (12 atoms, 60 k-points): 42 s on 16 vCPUs (AMD EPYC).", "r²SCAN DFPT permittivity and Born charges with their ground state (12 atoms, 60 k-points, further k-points of its own for the field's response): 12 s on 16 vCPUs (AMD EPYC).", "Together these used 24 vCPU-minutes."]}}